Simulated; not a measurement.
{"formula": "FeCo5", "space_group": "P4/mmm", "property": "magnetic ground state among collinear orders", "method": {"name": "r²SCAN", "program": "dft", "known_error": "On metals of V to Ni other than oxides and halides in our tests, it told rightly whether a magnet has a net moment or is an antiferromagnet in 82 of 96, made strong magnets' net moments 14% too large on average, and gave moments to 13 of 22 that have no magnetic order. Its competing phases and elements may have used any of our builds. Put on one zero, their energies agreed within 0.13 meV per atom in nine of ten, but about one magnetic run in fifty ended in another state."}, "notes": ["The moments are spins alone, and a site's is that within a sphere whose radius is about 0.4 of its atom's shortest bond.", "A label such as Co1 counts that element's sites, in the structure's order.", "Moments that are too large can reverse the polarisation's sign, as they do in iron.", "r²SCAN puts the magnetic metals Cr, Fe and Co too low in energy beside many of their compounds, so one that has been made can seem unstable, most of all where that element is among its competing phases.", "In our tests r²SCAN made most magnetic metals' net moments too large, a few by over half. A weak moment can be several times too large, and even a large one may not be real."], "caution": "Some of these results are doubtful; see the notes after them.", "structure": {"cell": {"a": 2.479, "c": 10.73}, "sites": [["Fe", "1a", 0, 0, 0], ["Co", "1d", 0.5, 0.5, 0.5], ["Co", "2g", 0, 0, 0.3357], ["Co", "2h", 0.5, 0.5, 0.1751]], "relaxed_in": "r²SCAN", "starting_structure": "a calculated one from the Alexandria database"}, "values": {"magnetic_order": "ferromagnetic", "kind_of_order_is_decided_in_this_method": true, "net_moment_μB_per_formula_unit": 11.88, "magnetisation_T": 2.1, "site_moments_μB": {"Fe": 2.9, "Co1": 1.96, "Co2": 1.93, "Co3": 1.93}, "spin_polarisation_at_fermi_level_percent": -59, "list_of_orders": [{"order": "parallel spins", "energy_meV_per_magnetic_atom": 0}, {"order": "Co opposed to Fe (spins opposed in none of the Co2–Co3 pairs at 2.46 Å, none of the Co1–Co2 pairs at 2.49 Å, all of the Co3–Fe pairs at 2.57 Å and none of the Co1–Co3 pairs at 3.49 Å)", "energy_meV_per_magnetic_atom": 139}, {"order": "spins opposed in all of the Co2–Co3 pairs at 2.46 Å, none of the Co1–Co2 pairs at 2.49 Å, none of the Co3–Fe pairs at 2.57 Å and all of the Co1–Co3 pairs at 3.49 Å", "energy_meV_per_magnetic_atom": 173}]}, "ground_state": {"method": "r²SCAN", "program": "dft", "energy_above_hull_meV_per_atom": 74}, "notes_on_the_results": {"notes": ["By their coarse meshes of k-points, the list's energies can be several meV off.", "The polarisation is averaged over about 0.1 eV, and is negative since it favours the minority spin.", "Another structure of this formula, one from Alexandria in space group Cmmm, lies 14 meV per atom below the crystal.", "This is the lowest state found from 25 collinear starts. The list's distances and energies, per Fe or Co atom, are from rougher runs with fewer k-points, on the structure relaxed from parallel spins. With the two compared states relaxed and with the full k-points, the best other state lies 138 meV per Fe or Co atom higher. The list leaves out further states, from +286 up."]}}